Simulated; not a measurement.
{"material": "amorphous SiO₂/largely crystalline HfO₂ with an oxide layer of Y, at 3.6×10¹⁴ cations/cm²", "family": "thinner and thicker dipole layers between amorphous silica and largely crystalline hafnia", "design": {"dopant": "Y", "codopant": null, "share": 50, "cations": 4}, "added_cations_1e14_per_cm2": {"Y": 3.63}, "method": "Learned potentials made this structure. NEP89 quenched the two films, and PET-MAD relaxed them, and then, with every mass set to 25 u, melted the middle of the stack at 5000 K, held it at 3200 K for 4.5 ps, cooled it to 1400 K in 9 ps and then to 100 K, and relaxed it. r²SCAN at 500 eV (PAW, Γ point, dipole correction) then relaxed it for up to 12 steps, towards 0.12 eV/Å. Atoms tagged 0 stayed where the potentials put them, and those tagged 2 moved as one body. The undoped stacks' and crystalline oxides' values were calculated beforehand in the DFT code, with the same PAW files. A threshold shift is the vacuum step of a blank, which is the same stack with a layer of HfO₂, less this stack's. The blank's layer has as many cations as this one. What HSE06 adds to the blank is taken from a blank with eight. No cell was tested for whether bonds still join the silica to the hafnia.", "check_against_measurements": "At this dose the method failed its check. With La, Al and Y, mean shifts from the blank were 0.165 V off, where predicting no shift gives 0.166, though the three came out in the measured order. From the stack with no layer, which wasn't the check's zero, they were 0.05 V off. The measured values were interpolated or scaled from other doses, and the other elements and quantities are unchecked at this one. Measured with Y alone, in other stacks: −0.14 V for 0.1 nm of its oxide, and −0.22 V for 0.7 nm (Zheng et al., IEEE Transactions on Electron Devices, 2022).", "limits": "There is no silicon channel, gate metal or fixed charge, and the layer was put at the interface by hand. The potentials have no explicit long-range electrostatics. PET-MAD's energies favour large dipoles more than r²SCAN's do, so it probably exaggerates differences between layers. The slab's free faces can set its gap. The melt's height is fixed by an assumed volume for each oxide, which the added thickness mostly repeats.", "note": "This is one small glass. Its step scatters from glass to glass by 0.6 to 1.2 V, depending on the layer, so only the mean of many is a prediction. A state's shares are as the DFT code divides it among the atoms, and another division would give other shares.", "zero_of_the_shifts": "The blank only adds HfO₂ to HfO₂, which should shift nothing, yet its vacuum step lies 0.21 ± 0.05 V from that of the stack with no layer, for an unknown cause. So the zero of these shifts is unsure by about that much, and those from the blank were mostly more negative than the measured ones. This layer's mean shift is negative from the blank and positive from the stack with no layer, so the calculation doesn't show which way it moves a threshold.", "threshold_shift_of_all_cells_V": {"mean": -0.165, "standard_error": 0.071, "cells": 128, "mean_from_the_stack_with_no_layer": 0.048}, "r2SCAN": {"vacuum_step_hafnia_less_silica_eV": -1.61, "slab_gap_eV": 4.066, "highest_filled_state_shares": {"O": 0.94, "Si": 0.0, "Hf": 0.06, "Y": 0.0}, "lowest_empty_state_shares": {"O": 0.41, "Si": 0.0, "Hf": 0.59, "Y": 0.0}, "threshold_shift_V": -0.636, "largest_force_left_eV_per_angstrom": 0.304, "dopants": {"Y": {"effective_coordination_number": 4.88, "oxygen_bond_angstrom": 2.257, "share_of_its_oxygens_on_Si": 0.81, "share_of_its_oxygens_on_Hf": 0.31}}, "Si_O_Si_bridges": 42, "oxygens_on_one_Si": 13, "O_O_bonds": 0}, "structure_from_the_learned_potentials": {"cell_angstrom": [10.5, 10.5, 28.0], "elements": "O O O O Si Si O Si Si Si Si O O Si O O O O Si O O O Si O O O Si Si O Si Si Si Si O O O O Si O O O Si O Si O O O O Si O O O O O O Si Si O Si O O O O O Si O O O O Si O O Hf O O O O O O O O O O O O O O Hf O Hf O Hf O O Hf O O O O O Hf Hf O Hf O O O O O Hf O Hf Hf Hf O Hf O Hf O Hf O O O O O O Hf Hf Hf O Hf O O O Hf Hf Hf O O O O Hf Hf O O Y O O Y O Y O O Y", "tags": "1110011010111111010010010010010001010111011110111000001101001110101001011121111211222112221122121211212122222221122212121212111222121121211211121111111111", "positions_angstrom": [[1.317, 2.93, 10.492], [10.268, 7.211, 14.197], [9.488, 4.834, 14.774], [1.158, 9.436, 7.376], [10.282, 9.322, 8.182], [5.983, 6.391, 12.646], [4.894, 5.147, 11.952], [3.871, 9.848, 6.69], [10.04, 3.755, 15.814], [7.702, 5.45, 6.641], [3.931, 0.161, 9.584], [5.94, 2.793, 11.295], [9.842, 5.171, 12.322], [10.01, 8.36, 15.34], [3.328, 4.338, 16.906], [8.416, 2.881, 12.812], [6.388, 6.367, 6.442], [1.89, 1.527, 12.885], [8.786, 3.986, 9.034], [4.925, 8.612, 6.52], [10.299, 4.584, 9.291], [4.45, 1.598, 9.011], [5.206, 7.167, 7.203], [8.683, 8.477, 11.793], [5.641, 7.363, 8.768], [8.546, 9.056, 5.602], [4.865, 3.882, 10.903], [4.771, 2.083, 7.498], [7.656, 3.997, 5.907], [1.254, 4.496, 9.975], [1.164, 9.407, 5.764], [3.706, 4.853, 8.098], [9.131, 0.048, 6.005], [4.705, 4.532, 9.41], [3.899, 6.18, 7.162], [8.197, 3.958, 10.518], [9.299, 10.493, 7.634], [8.431, 4.34, 12.092], [5.751, 7.373, 11.355], [3.489, 3.197, 11.614], [9.624, 7.906, 7.721], [10.143, 8.978, 11.245], [1.822, 5.498, 11.184], [7.871, 9.032, 13.117], [4.926, 9.582, 10.288], [0.422, 7.996, 5.356], [2.822, 0.636, 10.687], [3.326, 7.448, 10.136], [4.9, 7.926, 10.126], [3.931, 3.467, 7.266], [6.352, 2.299, 7.366], [4.395, 0.877, 6.455], [0.125, 0.099, 5.298], [2.744, 9.601, 5.505], [4.967, 6.359, 14.004], [2.314, 2.039, 11.439], [9.46, 7.758, 6.086], [0.667, 7.742, 10.983], [7.792, 2.586, 6.712], [8.871, 6.288, 5.865], [7.283, 5.386, 12.632], [8.911, 9.3, 14.393], [7.424, 0.074, 12.85], [8.246, 1.367, 5.723], [2.144, 7.129, 11.245], [8.867, 2.793, 7.923], [10.46, 2.331, 15.276], [2.251, 5.004, 8.797], [7.91, 5.144, 8.247], [10.464, 5.646, 13.77], [3.472, 9.816, 8.278], [10.188, 9.619, 9.755], [4.106, 2.48, 16.427], [0.635, 5.942, 18.855], [1.533, 9.419, 22.699], [6.732, 7.9, 13.524], [2.639, 7.784, 12.622], [3.34, 7.521, 16.982], [5.786, 5.975, 18.903], [6.775, 5.92, 22.702], [3.224, 5.934, 19.013], [3.826, 2.446, 18.904], [1.847, 7.668, 20.882], [9.59, 9.424, 22.649], [9.587, 5.928, 22.656], [7.524, 2.017, 15.086], [4.424, 2.798, 14.519], [5.628, 0.671, 22.27], [4.378, 4.178, 20.689], [8.22, 5.924, 21.18], [5.797, 9.435, 18.652], [4.758, 7.612, 18.548], [4.377, 0.671, 20.684], [7.103, 4.173, 20.886], [5.164, 8.18, 15.098], [7.102, 0.672, 20.886], [5.639, 1.136, 17.198], [4.333, 5.931, 22.647], [8.648, 5.989, 18.972], [0.631, 4.45, 16.816], [5.631, 4.172, 22.274], [4.372, 0.461, 18.618], [7.101, 7.672, 20.888], [4.646, 4.432, 18.639], [1.85, 0.671, 20.882], [9.63, 0.672, 20.696], [9.589, 2.422, 22.651], [6.776, 9.422, 22.702], [1.848, 4.175, 20.876], [2.965, 9.42, 21.166], [4.334, 9.423, 22.639], [9.858, 0.724, 18.63], [2.143, 9.28, 16.865], [0.385, 0.67, 22.277], [9.629, 4.175, 20.697], [5.627, 7.672, 22.274], [6.321, 9.741, 15.413], [0.386, 4.171, 22.278], [0.732, 7.492, 16.739], [0.383, 7.669, 22.28], [8.913, 8.187, 16.63], [1.532, 5.917, 22.7], [8.544, 9.265, 19.037], [1.532, 2.424, 22.693], [8.484, 0.566, 17.137], [1.488, 5.212, 14.053], [7.367, 2.321, 17.006], [2.968, 5.922, 21.169], [8.218, 9.422, 21.178], [4.335, 2.423, 22.638], [9.894, 4.174, 18.643], [6.776, 2.422, 22.698], [0.138, 10.054, 12.347], [0.585, 9.703, 18.165], [8.22, 2.422, 21.176], [9.784, 7.592, 18.521], [2.967, 2.424, 21.164], [8.292, 2.451, 19.049], [3.061, 0.697, 16.972], [9.63, 7.669, 20.696], [0.38, 2.402, 18.658], [1.956, 5.911, 17.358], [7.224, 9.401, 17.141], [4.377, 7.671, 20.686], [0.732, 9.531, 15.271], [9.413, 1.127, 13.874], [3.193, 9.309, 18.921], [8.815, 3.767, 16.926], [2.081, 9.78, 13.378], [5.982, 7.664, 16.837], [3.456, 4.648, 13.57], [5.751, 3.589, 17.153], [3.451, 9.251, 15.05], [6.352, 1.943, 13.244]]}, "structure_after_r2SCAN": {"cell_angstrom": [10.5, 10.5, 28.0], "elements": "O O O O Si Si O Si Si Si Si O O Si O O O O Si O O O Si O O O Si Si O Si Si Si Si O O O O Si O O O Si O Si O O O O Si O O O O O O Si Si O Si O O O O O Si O O O O Si O O Hf O O O O O O O O O O O O O O Hf O Hf O Hf O O Hf O O O O O Hf Hf O Hf O O O O O Hf O Hf Hf Hf O Hf O Hf O Hf O O O O O O Hf Hf Hf O Hf O O O Hf Hf Hf O O O O Hf Hf O O Y O O Y O Y O O Y", "tags": "1110011010111111010010010010010001010111011110111000001101001110101001011121111211222112221122121211212122222221122212121212111222121121211211121111111111", "positions_angstrom": [[1.352, 2.863, 10.392], [10.44, 7.029, 14.024], [9.696, 4.658, 14.691], [1.158, 9.436, 7.376], [10.282, 9.322, 8.182], [6.051, 6.227, 12.599], [4.976, 4.975, 11.957], [3.871, 9.848, 6.69], [10.287, 3.529, 15.657], [7.702, 5.45, 6.641], [3.963, 0.136, 9.58], [5.947, 2.635, 11.199], [9.956, 5.006, 12.23], [10.108, 8.239, 15.048], [3.661, 3.993, 16.645], [8.551, 2.744, 12.688], [6.388, 6.367, 6.442], [1.715, 1.475, 12.791], [8.786, 3.986, 9.034], [4.925, 8.612, 6.52], [10.296, 4.565, 9.304], [4.45, 1.598, 9.011], [5.206, 7.167, 7.203], [8.763, 8.272, 11.699], [5.641, 7.363, 8.768], [8.546, 9.056, 5.602], [4.879, 3.753, 10.866], [4.771, 2.083, 7.498], [7.656, 3.997, 5.907], [1.265, 4.451, 9.952], [1.164, 9.407, 5.764], [3.706, 4.853, 8.098], [9.131, 0.048, 6.005], [4.692, 4.491, 9.417], [3.899, 6.18, 7.162], [8.169, 3.899, 10.487], [9.299, 10.493, 7.634], [8.516, 4.231, 12.039], [5.737, 7.25, 11.348], [3.504, 3.085, 11.622], [9.624, 7.906, 7.721], [10.218, 8.798, 11.171], [1.877, 5.392, 11.174], [7.923, 8.845, 12.989], [4.928, 9.528, 10.302], [0.422, 7.996, 5.356], [2.868, 0.575, 10.712], [3.357, 7.36, 10.07], [4.909, 7.869, 10.13], [3.931, 3.467, 7.266], [6.352, 2.299, 7.366], [4.395, 0.877, 6.455], [0.125, 0.099, 5.298], [2.744, 9.601, 5.505], [5.082, 6.133, 13.986], [2.291, 1.983, 11.395], [9.46, 7.758, 6.086], [0.709, 7.577, 10.801], [7.792, 2.586, 6.712], [8.871, 6.288, 5.865], [7.378, 5.251, 12.609], [8.998, 9.144, 14.241], [7.463, -0.143, 12.677], [8.246, 1.367, 5.723], [2.184, 7.014, 11.164], [8.867, 2.793, 7.923], [10.676, 2.119, 15.066], [2.251, 5.004, 8.797], [7.91, 5.144, 8.247], [10.645, 5.458, 13.653], [3.472, 9.816, 8.278], [10.217, 9.59, 9.758], [4.426, 2.106, 16.298], [1.015, 5.494, 18.766], [1.914, 9.042, 22.539], [6.834, 7.691, 13.454], [2.655, 7.724, 12.518], [3.812, 7.18, 16.75], [6.16, 5.585, 18.789], [7.156, 5.544, 22.542], [3.612, 5.575, 18.835], [4.159, 2.102, 18.753], [2.228, 7.291, 20.722], [9.972, 9.047, 22.489], [9.968, 5.551, 22.497], [7.773, 1.711, 14.912], [4.654, 2.406, 14.369], [6.009, 0.294, 22.11], [4.759, 3.801, 20.529], [8.601, 5.547, 21.02], [6.142, 9.085, 18.537], [5.159, 7.238, 18.403], [4.759, 0.294, 20.524], [7.484, 3.796, 20.726], [5.322, 7.872, 15.12], [7.483, 0.295, 20.726], [5.978, 0.828, 17.118], [4.715, 5.554, 22.487], [9.021, 5.641, 18.803], [0.924, 4.155, 16.645], [6.013, 3.795, 22.114], [4.704, 0.099, 18.467], [7.483, 7.296, 20.728], [5.014, 4.069, 18.476], [2.232, 0.294, 20.722], [10.011, 0.295, 20.536], [9.97, 2.045, 22.491], [7.158, 9.046, 22.542], [2.229, 3.798, 20.716], [3.347, 9.043, 21.006], [4.716, 9.046, 22.479], [10.173, 0.391, 18.464], [2.448, 8.914, 16.741], [0.766, 0.293, 22.117], [10.01, 3.798, 20.537], [6.008, 7.295, 22.114], [6.488, 9.431, 15.402], [0.767, 3.794, 22.118], [1.228, 7.165, 16.843], [0.764, 7.292, 22.12], [9.296, 7.873, 16.446], [1.913, 5.54, 22.54], [8.901, 8.884, 18.878], [1.913, 2.047, 22.533], [8.799, 0.217, 16.962], [1.668, 5.021, 13.943], [7.699, 1.971, 16.832], [3.349, 5.545, 21.009], [8.599, 9.046, 21.018], [4.716, 2.046, 22.478], [10.244, 3.81, 18.489], [7.157, 2.045, 22.538], [0.265, 9.8, 12.314], [0.927, 9.423, 18.028], [8.601, 2.045, 21.016], [10.168, 7.227, 18.374], [3.348, 2.047, 21.004], [8.639, 2.075, 18.894], [3.396, 0.362, 16.848], [10.011, 7.292, 20.536], [0.725, 2.05, 18.478], [2.31, 5.532, 17.243], [7.549, 9.036, 17.018], [4.758, 7.294, 20.526], [0.926, 9.228, 15.164], [9.652, 1.008, 13.605], [3.543, 8.914, 18.742], [9.102, 3.459, 16.793], [2.243, 9.663, 13.303], [6.404, 7.286, 16.74], [3.647, 4.358, 13.652], [6.079, 3.248, 16.98], [3.626, 8.997, 14.923], [6.522, 1.753, 13.097]]}, "run_times": ["melt and quench of 2 cells with the learned potential PET-MAD, 64 runs (154 atoms): 2,004 to 4,438 s each on 4 vCPUs (AMD EPYC, Intel Xeon).", "r²SCAN relaxation, 128 runs (154 atoms): 98 to 738 s each on 16 vCPUs (AMD EPYC, Intel Xeon).", "HSE06 single point, 4 runs (154 atoms): 364 to 607 s each on 16 vCPUs (AMD EPYC)."]}